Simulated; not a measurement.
{"formula": "K3Na2F6", "space_group": "C2/m", "property": "band gap", "method": {"name": "HSE06, without phonons or spin–orbit coupling", "program": "dft", "known_error": "In our tests HSE06 left no gap in two magnets that are measured to have one of about 1 eV or more."}, "notes": ["The calculation keeps the crystal's symmetry, so it could miss a gap that needs orbitals or charges to order, or atoms to pair.", "The remaining notes are on the crystal's structure and ground state.", "r²SCAN can give a metal moments that are too large, or that the real one lacks, and can choose the wrong order."], "caution": "The crystal's structure or ground state is in some doubt; see the notes after the results.", "structure": {"cell": {"a": 6.291, "b": 5.603, "c": 11.177, "beta": 105.49}, "sites": [["K", "2a", 0, 0, 0], ["K", "4i", 0.1501, 0, 0.3619], ["Na", "4i", 0.4033, 0, 0.7969], ["F", "4i", 0.2736, 0, 0.5979], ["F", "8j", 0.174, 0.2509, 0.8401]], "relaxed_in": "r²SCAN", "starting_structure": "a calculated one from the Alexandria database"}, "values": {"band_gap_eV": 0.0, "sizes_of_the_largest_moments_within_atomic_spheres_μB": {"F": 0.23}}, "ground_state": {"method": "r²SCAN", "program": "dft", "energy_above_hull_meV_per_atom": 91, "band_gap_eV": 0.0, "magnetic_order": "antiferromagnetic"}, "notes_on_the_results": {"notes": ["The remaining notes are on the crystal's structure and ground state.", "The crystal's relaxation began in space group I4/mmm with 11 atoms in the primitive cell, and didn't keep that symmetry.", "Against the structure on which the magnetic orders were first compared, the lowest one's relaxation strains the crystal by up to 6.8% and shifts atoms by up to 0.21 Å.", "The ground state's Fermi level lies about 0.2 eV below a gap of about 6.6 eV, with 2 holes between them for every 22 atoms. The crystal's carriers and moments are those of holes in its anions' p bands. A functional without exact exchange spreads such holes too far, and so can a hybrid on the same symmetric structure. A real crystal would probably trap them, on single anions or in bonds between two, and not be a magnetic metal."]}, "run_times": {"this_property": ["HSE06 single point with band energies (22 atoms, 60 k-points, bands at 7 k-points, spin-polarised): 99 s on 32 vCPUs (Intel Xeon)."]}}